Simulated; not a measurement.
{"formula": "C5H11Cl2NO2PtS", "space_group": "P1", "property": "effective masses", "method": {"name": "r²SCAN+rVV10 without spin–orbit coupling or phonons, as the bare bands' conductivity masses, averaged over each edge's carriers at 300 K", "program": "The DFT code and BoltzTraP2 26.3.1"}, "notes": ["A carrier's mass is the harmonic mean over directions.", "The distance to the next band is the least at one k-point, among the states within 0.1 eV of the edge.", "A density-of-states mass gives the effective density of states at 300 K, and can lie under the conductivity mass where a band isn't parabolic.", "Spin–orbit coupling on its heavy atoms can change the masses markedly.", "Values are capped at 50 mₑ. A heavier mass is only rough, and the interpolation's noise can make it far too light.", "Coordinates of k are in the reciprocal axes of the conventional cell.", "The remaining notes are on the crystal's structure and ground state.", "In a crystal of molecules, the gap in r²SCAN+rVV10 was typically 35 to 45% narrower than by G₀W₀ in our tests.", "With spin–orbit coupling a gap in r²SCAN+rVV10 is usually too narrow, so it needn't be nearer the real one than the gap without."], "structure": {"cell": {"a": 7.159, "b": 8.296, "c": 8.798, "alpha": 74.87, "beta": 84.52, "gamma": 77.06}, "sites": [["N", "1a", 0.0002, -0.0009, -0.0033], ["N", "1a", 0.4044, 0.204, 0.7203], ["H", "1a", 0.0108, 0.5602, 0.7939], ["H", "1a", 0.1187, 0.1547, 0.1861], ["H", "1a", 0.101, 0.6724, 0.4587], ["H", "1a", 0.135, 0.4235, 0.9641], ["H", "1a", 0.1472, 0.9893, 0.9859], ["H", "1a", 0.1997, 0.5145, 0.2699], ["H", "1a", 0.2152, 0.1418, 0.5897], ["H", "1a", 0.2434, 0.743, 0.7869], ["H", "1a", 0.2934, 0.2777, 0.7689], ["H", "1a", 0.3471, 0.8764, 0.5376], ["H", "1a", 0.4043, 0.6054, 0.9346], ["H", "1a", 0.4197, 0.5685, 0.7418], ["H", "1a", 0.4715, 0.1182, 0.3609], ["H", "1a", 0.5146, 0.2691, 0.6994], ["H", "1a", 0.5908, 0.8191, 0.4758], ["H", "1a", 0.6402, 0.1053, 0.5002], ["H", "1a", 0.6813, 0.2824, 0.2072], ["H", "1a", 0.7832, 0.9876, 0.1721], ["H", "1a", 0.854, 0.4011, 0.2161], ["H", "1a", 0.9642, 0.1008, 0.3501], ["H", "1a", 0.9602, 0.6115, 0.9806], ["H", "1a", 0.9782, 0.8934, 0.9681], ["Pt", "1a", 0.4928, 0.9894, 0.8964], ["Pt", "1a", 0.885, 0.1974, 0.8176], ["C", "1a", 0.0008, 0.5083, 0.9209], ["C", "1a", 0.0343, 0.8121, 0.2555], ["C", "1a", 0.2764, 0.3767, 0.4719], ["C", "1a", 0.3452, 0.1956, 0.5674], ["C", "1a", 0.3866, 0.6649, 0.8096], ["C", "1a", 0.4918, 0.895, 0.5455], ["C", "1a", 0.4985, 0.0831, 0.4866], ["C", "1a", 0.8259, 0.3004, 0.1679], ["C", "1a", 0.9372, 0.988, 0.163], ["C", "1a", 0.9731, 0.1356, 0.2212], ["O", "1a", 0.0261, 0.7904, 0.4077], ["O", "1a", 0.1086, 0.7009, 0.1865], ["O", "1a", 0.2357, 0.4963, 0.5358], ["O", "1a", 0.2548, 0.3906, 0.3233], ["S", "1a", 0.5616, 0.7978, 0.7492], ["S", "1a", 0.8069, 0.3957, 0.9573], ["Cl", "1a", 0.4371, 0.1819, 0.0555], ["Cl", "1a", 0.5917, 0.7641, 0.1121], ["Cl", "1a", 0.7686, 0.4091, 0.5962], ["Cl", "1a", 0.9552, 0.9931, 0.6695]], "relaxed_in": "r²SCAN+rVV10", "starting_structure": "a measured one from the Crystallography Open Database"}, "values": {"electron_mass_mₑ": 13, "electron_masses_by_direction_mₑ": {"at 5° from the normal to the ab plane": 5.2, "at 5° from b": 24, "at 2° from the normal to the bc plane": "over 50"}, "electron_density_of_states_mass_mₑ": 11, "effective_density_of_conduction_states_at_300_K_per_cm3": 9.6e+20, "conduction_bottom_at": "Γ", "distance_to_the_next_conduction_band_eV": 0.05, "hole_mass_mₑ": 10, "hole_masses_by_direction_mₑ": {"at 4° from [1−10]": 4.9, "at 12° from [101]": 16, "at 6° from [11−1]": 30}, "hole_density_of_states_mass_mₑ": 8.4, "effective_density_of_valence_states_at_300_K_per_cm3": 6.1e+20, "valence_top_at": "zone-boundary point k = (0.5, 0.5, 0.5)", "distance_to_the_next_valence_band_eV": 0.01}, "ground_state": {"method": "r²SCAN+rVV10", "program": "dft", "energy_above_hull_meV_per_atom": 162, "magnetic_order": "none"}, "notes_on_the_results": {"notes": ["Electrons, whose edge lies at Γ: 5.17 mₑ at 5° from the normal to the ab plane, 23.6 at 5° from b and 320 at 2° from the normal to the bc plane, with a harmonic mean of 12.6. Their density-of-states mass, with all bands and valleys, is 11.4 mₑ. At the edge's own wavevector, the next band lies 0.10 eV higher. Among the states within 0.1 eV of the edge, that vertical distance falls to about 0.05 eV."], "on_the_method": {"known_error": "We have no test on crystals of molecules or on bands as narrow as its electrons' and holes', whose masses depend strongly on the functional, and whose real carriers often hop as small polarons."}}, "run_times": {"this_property": ["r²SCAN+rVV10 single point with band energies, 4 runs (46 atoms, 24 k-points): from 54 s to 75 s (both of those: bands at 320 k-points) on 16 vCPUs, summing to 4.3 min.", "BoltzTraP2, band interpolation and Boltzmann transport (46 atoms, 8 bands, 318 irreducible k-points): 3 s on 4 vCPUs (Intel Xeon).", "Together these used 68 vCPU-minutes."]}}